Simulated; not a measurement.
{"formula": "BaAg2SiSe2S2", "space_group": "C2", "property": "band gap", "method": {"name": "HSE06, without phonons or spin–orbit coupling, but for the values that name the coupling", "program": "dft", "known_error": "In our tests on 80 compounds of Cu or Ag, HSE06 missed the measured gap by 0.35 eV on average, and was usually too narrow."}, "notes": ["Coordinates of k are in the reciprocal axes of the conventional cell."], "values": {"band_gap_eV": 1.56, "gap_type": "indirect", "valence_top_at": "zone-boundary point k = (1, 0, 0)", "conduction_bottom_at": "Γ", "least_direct_gap_eV": 1.84, "least_direct_gap_at": "zone-boundary point k = (1, 0, 0)", "band_gap_with_spin_orbit_eV": 1.56}, "structure": {"cell": {"a": 10.534, "b": 6.846, "c": 7.009, "beta": 130.06}, "sites": [["Ag", "4c", 0.197, 0, 0.6848], ["Ba", "2a", 0, 0.0231, 0], ["Si", "2b", 0, 0.4932, 0.5], ["Se", "4c", 0.1475, 0.6894, 0.8432], ["S", "4c", 0.1583, 0.3188, 0.48]], "relaxed_in": "r²SCAN+rVV10", "starting_structure": "a calculated one from the Open Quantum Materials Database"}, "ground_state": {"method": "r²SCAN+rVV10", "program": "dft", "energy_above_hull_meV_per_atom": 12, "band_gap_eV": 1.0, "magnetic_order": "none"}, "notes_on_the_results": {"notes": ["Spin–orbit coupling doesn't change the gap in r²SCAN on this structure, and so is taken not to change HSE06's."]}, "run_times": {"this_property": ["HSE06 single point with band energies (8 atoms, 100 k-points, bands at 1 k-point): 27 s on 16 vCPUs (AMD EPYC).", "r²SCAN single point, 2 runs (8 atoms): 11 s (60 k-points) and 18 s (192 k-points) on 4 vCPUs (AMD EPYC).", "r²SCAN single point with band energies, 2 runs (8 atoms, 60 k-points): 15 s (bands at 22 k-points) and 25 s (bands at 116 k-points) on 4 vCPUs (AMD EPYC).", "r²SCAN+SOC single point with band energies (8 atoms, 60 k-points, with a search for the band edges over many further k-points): 39 s on 16 vCPUs (AMD EPYC).", "Together these used 22 vCPU-minutes.", "Of these, the runs added for a study of the band edges with spin–orbit coupling (methods run: r²SCAN, r²SCAN+SOC) used 15 vCPU-minutes.", "A calculation may also rest on runs that weren't added for it."]}}